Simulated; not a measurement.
{"formula": "AlN", "space_group": "P6_3mc", "property": "large polarons", "method": {"name": "r²SCAN, by Fröhlich's model and Feynman's solution of it, from the band masses, the Born charges and the vibrations at Γ", "program": "dft", "known_error": "In our tests on six simple semiconductors and halides, the electrons' coupling lay within 20% of the value that follows from measurements in five (listed by Devreese, arXiv:cond-mat/0004497) and was half of it in CuCl (whose measured phonon we took from memory), and holes, edges of d or f bands and compounds of Pb, Bi or Po weren't tested."}, "notes": ["Masses are in electron masses, at the polar phonons' energy from each band edge, and α is the Fröhlich coupling. The model leaves out short-range forces, which can trap a carrier whatever its α.", "The remaining notes are on the crystal's structure and ground state.", "The gap in r²SCAN is typically 20 to 30% too narrow, by our tests."], "caution": "The crystal's structure or ground state is in some doubt; see the notes after the results.", "values": {"electron_frohlich_coupling": 0.71, "electron_polaron_binding_meV": 81, "electron_polaron_mass_m_e": 0.37, "hole_frohlich_coupling": 1.52, "hole_polaron_binding_meV": 176, "hole_polaron_mass_m_e": 1.9, "mean_longitudinal_polar_phonon_meV": 113}, "structure": {"cell": {"a": 3.107, "c": 4.978}, "sites": [["Al", "2b", "1/3", "2/3", 0], ["N", "2b", "1/3", "2/3", 0.3816]], "relaxed_in": "r²SCAN", "starting_structure": "a measured one from the Crystallography Open Database"}, "ground_state": {"method": "r²SCAN", "program": "dft", "energy_above_hull_meV_per_atom": 0, "magnetic_order": "none"}, "notes_on_the_results": {"notes": ["ε∞ is 4.20 and ε₀ is 8.18, and 1/ε∞ − 1/ε₀, as a mean over directions, is 0.116. The longitudinal polar modes that screen most lie at about 113 meV.", "Electrons, at Γ: the conductivity mass is 0.32, and α uses ⟨√m⟩² = 0.31. Summed over the polar modes, α is 0.71, and with a mean phonon of 113 meV the length √(ħ/2mω) is 10.3 Å. The polaron is bound by 81.2 meV, and its mass is 0.37.", "Holes, at Γ: the conductivity mass is 1.2, and α uses ⟨√m⟩² = 1.5. Summed over the polar modes, α is 1.52, and with a mean phonon of 114 meV the length √(ħ/2mω) is 4.8 Å. That is only a few atomic spacings, so the model's values are rough. The polaron is bound by 176 meV, and its mass is 1.9. With the band's anisotropy, the coupling adds to the polaron's mass, to first order, as α = 2.27 would in a round band. By direction and band, the masses run from about 0.26 to 3.6 or more, so one mass stands for them only roughly. The band is no ellipsoid, and by a rough estimate its warping could change the polaron's mass by a tenth to a fifth.", "Each band within 0.12 eV of an edge is calculated out to 0.4 Å⁻¹ from it, and interpolated smoothly between the calculated directions. The conductivity mass is from the carriers' mean squared speed in those bands, by Boltzmann's weights. Their kT is set to two fifths of the phonons' energy, so that a parabolic band's current would be carried at that energy.", "For the coupling and the range of masses, a band is taken as a parabola in each direction, which understates α and the polaron's mass where it flattens further out. Where it doesn't reach the phonons' energy, the parabola is fitted where it comes nearest to that, and is rough. In the coupling, a split-off band counts by its Boltzmann factor at 300 K, or is left out if it's over 0.04 eV away and flat in some direction. A polaron's mass is the conductivity mass times the factor that Feynman's whole solution gives for the ellipsoid that best fits its band.", "The remaining notes are on the crystal's structure and ground state.", "Only estimates put some other structures of this formula higher, so one may still be lower. They rest partly on a stored DFT result in the DFT code's r²SCAN, and partly on structures that a learned potential relaxed, and DFT didn't."]}, "run_times": {"this_property": ["r²SCAN DFPT Γ-point phonons, permittivity and Born charges with their ground state (4 atoms, 320 k-points, 384-point k-mesh for the field's response in a reduced basis): 82 s on 4 vCPUs (Intel Xeon).", "r²SCAN single point with band energies (4 atoms, 320 k-points, bands at 42 k-points): 6 s on 4 vCPUs (Intel Xeon).", "Together these used 5.9 vCPU-minutes."]}}